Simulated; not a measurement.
{"formula": "Mg8Pd2Sn", "space_group": "Imm2", "property": "optical response and colour of a metal", "method": {"name": "r²SCAN", "program": "dft", "known_error": "In our tests on 21 metals, its reflectance near 633 nm missed the measured one by 4 percentage points in the median, but by 19 to 28 in copper, TiN and AuAl₂, and in an earlier test by 38 in VN."}, "notes": ["The spectrum is that of independent particles, without local fields or spin–orbit coupling. The free electrons' damping isn't calculated, but taken as 0.1 eV. The transitions between bands are smeared by 0.1 eV, and their lifetimes, which would smooth peaks and dips, are left out.", "A reflectance is a flat surface's at normal incidence, and the colour is that of its mirror reflection in daylight. They and ε are means over polarisations. The film is free-standing and has that mean ε, and the sunlight is AM1.5G. The sphere is far smaller than the wavelength, and a value for a range is a mean over photon energy. The dip is the lowest clear local minimum from 390 to 750 nm, and its place is only rough.", "The lowest plasmon is taken as the first energy at which ε₁ rises through zero with an ε₂ under 2, or under 5 if that zero is sharp. The strongest peak of energy loss can lie far higher. Over 8 eV ε₁ often grazes zero, so the plasmon can be many eV wide, and another zero could have counted. Its energy hasn't been tested against measurement."], "values": {"unscreened_plasma_energy_of_free_electrons_eV": 4.88, "least_unscreened_plasma_energy_over_polarisations_eV": 4.39, "polarisation_of_plasmon_and_onset": "along a", "lowest_plasmon_eV": 11.99, "interband_onset_eV": null, "reflectance_percent": {"450 nm": 72, "550 nm": 72, "633 nm": 67, "650 nm": 67}, "permittivity_at_633_nm": {"ε1": -12, "ε2": 25}, "dip_in_reflectance": {"wavelength_nm": 670, "reflectance_percent": 67}, "interband_ε2": {"0.5 eV": 80, "0.75 eV": 59, "1 eV": 42, "1.25 eV": 33, "1.5 eV": 32, "2 eV": 24, "3 eV": 8.4, "5 eV": 3.3}, "plasmonic_quality_−ε1/ε2_at_633_nm": 0.5, "colour_CIELAB": {"L*": 88, "a*": -3, "b*": 0, "C*": 3}, "sunlight_absorbed_by_an_opaque_piece_percent": 29, "daylight_through_a_10_nm_film_percent": 18, "width_of_hyperbolic_range_eV": 0.0, "absorption_of_a_small_sphere_in_water_um2_per_um3": {"400 to 700 nm": 14, "700 to 1350 nm": 3.9}, "mean_interband_ε2_from_800_to_2500_nm": 47}, "structure": {"cell": {"a": 4.587, "b": 14.167, "c": 6.799}, "sites": [["Mg", "2a", 0, 0, 0], ["Mg", "2b", 0, 0.5, 0.2171], ["Mg", "4d", 0, 0.166, 0.6813], ["Mg", "4d", 0, 0.2083, 0.1215], ["Mg", "4d", 0, 0.3805, 0.8194], ["Pd", "4d", 0, 0.3388, 0.4281], ["Sn", "2a", 0, 0, 0.4228]], "relaxed_in": "r²SCAN", "starting_structure": "a calculated one from the Alexandria database"}, "ground_state": {"method": "r²SCAN", "program": "dft", "energy_above_hull_meV_per_atom": 60, "magnetic_order": "none"}, "notes_on_the_results": {"notes": ["The free electrons' plasma energy is 4.88 eV (5.5 along a, 4.4 along b and 4.7 along c). The plasmon is given for light polarised along a, where the crystal conducts best. With the transitions between bands, the lowest plasmon lies at 11.99 eV, where that polarisation's ε₁ rises through zero and ε₂, with the free electrons' part, is 0.50.", "For light polarised along a, the ε₂ of the transitions between bands is already over 1 at 0.3 eV, the lowest energy that is looked at, so no onset is given. A clear window, in which it stays under 1 just above the plasmon, is looked for only where the plasmon lies under 5 eV.", "At 633 nm, by axis, ε is −3.9 + 23i along a, −17 + 27i along b and −16 + 24i along c. Depending on the polarisation, it reflects 59% along a, 71% along b and 71% along c, a contrast of 12 points.", "The absorption of a small sphere of it in water has no strong, clear peak between 0.5 and 5 eV, but rises to 160 μm² per μm³ by 5 eV. The sphere's plasmon needs ε₁ near −3.5 and a small ε₂."]}, "run_times": {"this_property": ["r²SCAN single point with independent-particle optics (11 atoms, 320 k-points, 160-point k-mesh for the optics, 141 bands, k·p interpolation between the k-points): 2.5 min on 4 vCPUs (AMD EPYC)."]}}